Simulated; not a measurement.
{"formula": "K3CdB5O10", "space_group": "P2_1/c", "property": "relaxed structure and ground state", "method": {"name": "PBE", "program": "VASP 6.6.1", "in_general": "The crystal is relaxed with density functional theory in VASP, a plane-wave PAW code, using PBE, a GGA functional, with spin. DFT starts from a learned potential's guess (PET-MAD or PET-OMat) where that lies near the starting structure, and from the starting structure too where the guess goes far. A few collinear magnetic orders are tried wherever a moment survives, and the relaxation keeps the starting symmetry unless such an order lowers it. All this is at 0 K, for perfectly ordered crystals, without zero-point energy, spin–orbit coupling, a Hubbard U or long-range dispersion forces. VASP gives the energies, forces and stresses, and our own optimiser moves the atoms and the cell, with the stress corrected for the finite cutoff."}, "structure": {"cell": {"a": 7.788, "b": 19.622, "c": 8.561, "beta": 119.48}, "sites": [["K", "4e", 0.1769, 0.0746, 0.1366], ["K", "4e", 0.1763, 0.0772, 0.6625], ["K", "4e", 0.2474, 0.7517, 0.0892], ["Cd", "4e", 0.3196, 0.6039, 0.3653], ["B", "4e", 0.1, 0.1982, 0.3408], ["B", "4e", 0.3466, 0.2103, -0.025], ["B", "4e", 0.3142, 0.5809, 1.0096], ["B", "4e", 0.3198, 0.5816, 0.7236], ["B", "4e", 0.4612, 0.1655, 0.5303], ["O", "4e", 0.1488, 0.2319, 0.872], ["O", "4e", 0.0878, 0.6821, 0.2722], ["O", "4e", 0.2474, 0.1497, 0.4289], ["O", "4e", 0.2399, 0.5535, 0.1087], ["O", "4e", 0.2505, 0.554, 0.8358], ["O", "4e", 0.2489, 0.5542, 0.5585], ["O", "4e", 0.3796, 0.1426, -0.0046], ["O", "4e", 0.4938, 0.2403, 0.5469], ["O", "4e", 0.443, 0.6358, 0.0675], ["O", "4e", 0.4534, 0.635, 0.7874]], "relaxed_in": "PBE", "starting_structure": "a measured one from the Crystallography Open Database", "before_relaxation": {"space_group": "P2_1/c", "cell": {"a": 7.671, "b": 19.177, "c": 8.287, "beta": 120.98}, "sites": [["K", "4e", 0.1346, 0.0781, 0.1411], ["K", "4e", 0.1557, 0.0655, 0.7015], ["K", "4e", 0.2741, 0.7474, 0.0544], ["Cd", "4e", 0.3726, 0.5973, 0.3479], ["B", "4e", 0.0626, 0.1896, 0.3656], ["B", "4e", 0.309, 0.2165, 0.0004], ["B", "4e", 0.3367, 0.5742, 0.9767], ["B", "4e", 0.3502, 0.5694, 0.6865], ["B", "4e", 0.4313, 0.1584, 0.5632], ["O", "4e", 0.108, 0.2398, 0.8995], ["O", "4e", 0.1278, 0.6717, 0.2573], ["O", "4e", 0.213, 0.1415, 0.4584], ["O", "4e", 0.2631, 0.5475, 0.0768], ["O", "4e", 0.2666, 0.5473, 0.794], ["O", "4e", 0.2968, 0.5353, 0.5273], ["O", "4e", 0.3392, 0.1478, 0.0156], ["O", "4e", 0.4624, 0.2343, 0.5782], ["O", "4e", 0.4744, 0.6282, 0.0375], ["O", "4e", 0.4754, 0.6268, 0.7457]]}}, "values": {"volume_Å3_per_atom": 14.99, "density_g_per_cm3": 2.59, "formation_energy_eV_per_atom": -2.243, "band_gap_eV": 3.66, "least_direct_gap_eV": 3.74, "magnetic_order": "none"}, "measured": ["Measured at an unlisted temperature: a = 7.671 Å, b = 19.177 Å, c = 8.287 Å and β = 120.98° (Yu et al., Journal of Solid State Chemistry, 2011; COD 1563216). The relaxed volume is 9.0% larger. In the measured cell, the relaxed fractional coordinates put the farthest atom 0.66 Å from its measured place. One K atom's 7 nearest O in the measured crystal lie at a mean of 2.88 Å, and in the relaxed one the same atoms lie at a mean of 3.08 Å. Either the calculation or the measurement may be at fault, since published coordinates are often much less sure than the cell."], "notes_on_the_results": {"notes": ["Relaxed K₃CdB₅O₁₀: space group P2_1/c, 76 atoms in the primitive cell, 14.99 Å³ per atom, 2.59 g/cm³", "Neighbours: K1 has 7 O at 2.72 to 3.30 Å [2 more O at 3.77 to 3.79 Å]. K2 has 7 O (5 at 2.70 to 2.95 and 2 at 3.36 to 3.59 Å) [2 more O at 3.84 to 3.93 Å]. K3 has 7 O (6 at 2.70 to 2.79 and 1 at 3.28 Å) [1 more O at 3.64 Å]. Cd has 4 O (1 at 2.18, 2 at 2.20 and 1 at 2.21 Å) [CdO₄, with angles of 97 to 120°]. B1, B2, B3 and B4 have 3 O at 1.34 to 1.42 Å. B5 has 4 O (2 at 1.48 and 2 at 1.49 Å). O1 has 2 B at 1.41 Å (121° apart) and 3 K (1 at 3.28, 1 at 3.59 and 1 at 3.64 Å). O2 has 1 B at 1.34 Å, 1 Cd at 2.20 Å (B–O–Cd 147°) and 3 K (1 at 2.70, 1 at 2.79 and 1 at 3.30 Å). O3, O8, O9 and O10 have 2 B at 1.39 to 1.49 Å (124 to 126° apart) and 2 K at 2.72 to 3.04 Å. O4, O6 and O7 have 1 B at 1.35 Å, 1 Cd at 2.18 to 2.21 Å (B–O–Cd 117 to 120°) and 2 K at 2.70 to 2.95 Å. O5 has 2 B at 1.42 Å (121° apart) and 2 K at 2.94 and 3.36 Å. The shortest K–B distance is 3.21 Å, K–Cd 3.61 Å and K–K 3.91 Å.", "DFT ends in this structure from a learned potential's guess, which lay near the starting structure.", "Formation energy: −2.243 eV per atom, from bcc K (space group Im-3m), hcp Cd (space group P6_3/mmc), α-rhombohedral B (space group R-3m) and O₂ molecules.", "Magnetism: no moments survive from a start with parallel spins.", "Band gap (PBE): 3.66 eV, indirect, from a point near k = (0.26, 0, −0.45) to Γ. The least direct gap is 3.74 eV, at Γ. Here k is in the reciprocal axes of the conventional cell."]}, "run_times": {"this_calculation": ["The learned potential PET-MAD, first guess at the structure, which DFT may not use (76 atoms): 24 s on 4 vCPUs (Intel Xeon).", "VASP, PBE single point, 2 runs (76 atoms): 26 min (20 k-points) and 41 min (9 k-points, spin-polarised, light settings) on 32 vCPUs.", "The learned potential PET-OMat, finite-difference Hessian to precondition DFT's relaxation (76 atoms): 25 s on 4 vCPUs (Intel Xeon).", "VASP, PBE relaxation (76 atoms, 9 k-points, 11 steps): 1.7 h on 32 vCPUs (AMD EPYC).", "VASP, PBE single point with band energies (76 atoms, 10 k-points, bands at 58 k-points): 41 min on 32 vCPUs (AMD EPYC).", "Together these used 112 vCPU-hours."]}}